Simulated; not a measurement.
{"material": "amorphous SiO₂/largely crystalline HfO₂ with an oxide layer of 50% Rb and 50% Zr", "family": "dipole layers between amorphous silica and largely crystalline hafnia", "design": {"dopant": "Rb", "codopant": "Zr", "share": 50}, "added_cations_1e14_per_cm2": {"Rb": 3.63, "Zr": 3.63}, "method": "Learned potentials made this structure. NEP89 quenched the two films, and PET-MAD relaxed them, and then, with every mass set to 25 u, melted the middle of the stack at 5000 K, held it at 3200 K for 4.5 ps, cooled it to 1400 K in 9 ps and then to 100 K, and relaxed it. r²SCAN at 500 eV (PAW, Γ point, dipole correction) then relaxed it for up to 12 steps, towards 0.12 eV/Å. Atoms tagged 0 stayed where the potentials put them, and those tagged 2 moved as one body. The undoped stacks' and crystalline oxides' values were calculated beforehand in the DFT code, with the same PAW files. A threshold shift is the vacuum step of a blank, which is the same stack with a layer of HfO₂, less this stack's.", "check_against_measurements": "This method missed its check: for six elements, differences between mean shifts were 0.32 V off, where 0.25 was allowed and predicting no change gives 0.44. That supports a large change's direction, and not its size. The other quantities are unchecked. No measured shift was compared for Rb. No measured shift was compared for Zr.", "limits": "There is no silicon channel, gate metal or fixed charge, and the layer was put at the interface by hand. The potentials have no explicit long-range electrostatics. PET-MAD's energies favour large dipoles more than r²SCAN's do, so it probably exaggerates differences between layers. The slab's free faces can set its gap. The melt's height is fixed by an assumed volume for each oxide, which the added thickness mostly repeats.", "note": "This is one small glass. Its step scatters from glass to glass by 0.6 to 1.2 V, depending on the layer, so only the mean of many is a prediction. A state's shares are as the DFT code divides it among the atoms, and another division would give other shares.", "zero_of_the_shifts": "The blank only adds HfO₂ to HfO₂, which should shift nothing, yet its vacuum step lies 0.26 ± 0.05 V from that of the stack with no layer, for an unknown cause. So the zero of these shifts is unsure by about that much, and those from the blank were mostly more negative than the measured ones.", "threshold_shift_of_all_cells_V": {"mean": -1.13, "standard_error": 0.084, "cells": 127, "mean_from_the_stack_with_no_layer": -0.869}, "r2SCAN": {"vacuum_step_hafnia_less_silica_eV": -0.124, "slab_gap_eV": 4.088, "highest_filled_state_shares": {"O": 0.96, "Si": 0.0, "Hf": 0.04, "Zr": 0.0, "Rb": 0.0}, "lowest_empty_state_shares": {"O": 0.38, "Si": 0.01, "Hf": 0.09, "Zr": 0.5, "Rb": 0.01}, "threshold_shift_V": -1.465, "largest_force_left_eV_per_angstrom": 0.128, "dopants": {"Rb": {"effective_coordination_number": 6.65, "oxygen_bond_angstrom": 2.971, "share_of_its_oxygens_on_Si": 0.58, "share_of_its_oxygens_on_Hf": 0.38}, "Zr": {"effective_coordination_number": 5.0, "oxygen_bond_angstrom": 2.068, "share_of_its_oxygens_on_Si": 0.18, "share_of_its_oxygens_on_Hf": 0.71}}, "Si_O_Si_bridges": 47, "oxygens_on_one_Si": 3, "O_O_bonds": 0}, "structure_from_the_learned_potentials": {"cell_angstrom": [10.5, 10.5, 29.0], "elements": "O Si O O Si O O O O O O O Si Si O O Si Si O O Si O O O O O O Si Si O Si Si O Si Si Si O Si O O O Si Si O O O O O Si Si O O Si Si O O O O O O Si O O O O Si O O O O Si O O O O Hf O O Hf O O O O O O O Hf O O O O O O Hf O O O O Hf O O O Hf Hf O O Hf Hf O O O O O O O O Hf O Hf O Hf Hf O Hf O Hf O Hf O Hf Hf O Hf O O Hf O Hf Hf O O Hf O Hf O O Zr O O Rb O Rb O O O Rb Zr O O Zr Rb Zr", "tags": "111010100010011100000100100111111011000101011111000100100001010010110010122222112211112221212122112212111122211111121222122221212111212122211211111111111111111111", "positions_angstrom": [[4.536, 4.435, 10.154], [1.886, 6.812, 11.312], [10.468, 1.648, 10.505], [10.174, 3.996, 5.108], [6.476, 1.936, 11.674], [6.128, 1.006, 5.586], [5.84, 1.606, 10.181], [4.032, 7.667, 8.209], [0.287, 7.834, 7.424], [8.171, 8.088, 7.773], [8.09, 1.732, 11.749], [9.475, 1.37, 5.499], [5.433, 10.312, 6.48], [3.075, 4.403, 9.406], [9.733, 8.325, 9.71], [5.91, 8.395, 11.963], [9.619, 8.668, 8.174], [2.504, 10.096, 6.742], [2.319, 4.42, 5.486], [2.261, 8.677, 5.94], [0.765, 8.012, 5.879], [6.852, 6.999, 9.816], [1.303, 0.606, 6.369], [10.314, 9.224, 5.269], [8.359, 7.522, 11.878], [5.412, 8.695, 6.163], [7.575, 3.194, 5.41], [2.158, 4.305, 12.997], [4.284, 8.58, 11.921], [2.149, 3.026, 9.614], [6.825, 7.179, 11.411], [9.023, 0.906, 10.695], [10.207, 4.12, 9.723], [4.936, 7.294, 6.905], [5.068, 4.591, 11.687], [0.738, 3.101, 10.449], [6.409, 2.52, 7.712], [6.594, 1.3, 8.773], [6.242, 6.45, 7.352], [2.174, 5.478, 10.227], [8.523, 5.543, 8.332], [9.655, 8.382, 11.306], [10.264, 0.127, 6.153], [8.121, 0.927, 9.334], [1.227, 3.313, 11.998], [3.384, 7.244, 11.949], [6.014, 5.89, 12.014], [3.743, 2.238, 18.224], [9.132, 2.937, 5.816], [0.816, 5.0, 5.74], [6.099, 10.469, 7.963], [1.951, 7.844, 9.948], [6.217, 2.586, 6.087], [9.75, 4.507, 8.206], [1.577, 5.769, 12.686], [9.269, 3.171, 7.42], [0.504, 5.069, 7.338], [4.152, 6.164, 6.029], [0.719, 6.55, 5.176], [4.037, 9.261, 10.433], [3.755, 4.588, 6.259], [3.771, 4.28, 12.62], [2.544, 9.824, 8.334], [3.454, 4.271, 7.823], [0.509, 7.751, 11.9], [7.463, 6.754, 8.345], [6.175, 3.464, 11.991], [4.171, 1.396, 15.356], [3.888, 0.28, 6.339], [4.923, 3.544, 5.761], [3.138, 8.592, 9.217], [9.679, 10.195, 7.616], [1.266, 7.74, 19.934], [2.645, 2.488, 21.872], [10.42, 2.48, 22.067], [4.05, 7.73, 22.362], [2.678, 0.732, 23.823], [7.929, 0.732, 23.823], [10.347, 4.262, 18.61], [1.24, 9.17, 17.864], [10.413, 5.977, 22.071], [7.923, 4.231, 23.838], [1.571, 0.991, 16.121], [6.933, 0.118, 15.302], [6.839, 10.25, 18.02], [6.276, 5.827, 18.106], [9.296, 4.227, 22.362], [2.673, 4.229, 23.833], [0.239, 0.725, 23.882], [3.776, 4.206, 20.07], [2.637, 5.974, 21.875], [9.019, 5.857, 18.305], [7.887, 5.975, 21.877], [7.609, 5.952, 19.721], [7.896, 2.491, 21.877], [10.42, 9.475, 22.063], [6.436, 0.83, 20.206], [1.017, 5.933, 18.124], [1.387, 2.48, 23.454], [7.926, 7.728, 23.828], [1.24, 4.21, 20.065], [5.485, 7.735, 23.892], [5.161, 7.64, 18.258], [0.402, 0.508, 17.582], [1.278, 2.934, 17.817], [9.061, 4.173, 20.242], [4.049, 4.231, 22.362], [6.638, 2.483, 23.459], [5.166, 9.479, 22.07], [8.991, 0.803, 20.274], [9.021, 2.618, 18.112], [6.316, 2.436, 18.018], [9.2, 9.46, 18.347], [3.782, 6.107, 18.217], [4.094, 9.5, 18.27], [0.235, 7.728, 23.887], [4.989, 4.269, 18.368], [5.489, 0.731, 23.885], [9.301, 7.726, 22.359], [5.482, 4.231, 23.891], [7.826, 9.662, 19.815], [4.055, 0.733, 22.358], [2.674, 7.728, 23.83], [6.633, 5.98, 23.462], [5.17, 2.484, 22.069], [7.726, 2.49, 19.79], [5.163, 5.983, 22.076], [2.482, 9.397, 19.648], [2.644, 9.478, 21.874], [2.414, 6.03, 19.719], [10.249, 7.635, 18.435], [8.046, 3.118, 15.231], [1.386, 9.475, 23.454], [6.199, 8.103, 16.563], [7.896, 9.478, 21.875], [2.37, 2.476, 19.728], [0.232, 4.227, 23.888], [9.306, 0.727, 22.357], [6.636, 9.48, 23.456], [3.738, 0.708, 20.26], [1.327, 0.733, 19.456], [1.382, 5.975, 23.458], [3.797, 7.736, 20.187], [5.121, 0.751, 18.715], [3.93, 9.468, 13.219], [5.695, 1.029, 12.718], [7.958, 9.182, 16.579], [9.37, 10.007, 11.496], [6.535, 4.165, 19.931], [1.468, 7.372, 15.187], [9.388, 7.821, 16.437], [7.019, 5.629, 15.325], [9.269, 0.476, 16.307], [4.256, 4.053, 16.506], [1.995, 3.688, 14.48], [10.201, 1.749, 13.963], [7.757, 1.869, 16.519], [6.592, 7.871, 19.632], [9.047, 7.694, 20.192], [5.184, 0.136, 14.392], [3.126, 1.129, 11.378], [2.803, 2.711, 16.202]]}, "structure_after_r2SCAN": {"cell_angstrom": [10.5, 10.5, 29.0], "elements": "O Si O O Si O O O O O O O Si Si O O Si Si O O Si O O O O O O Si Si O Si Si O Si Si Si O Si O O O Si Si O O O O O Si Si O O Si Si O O O O O O Si O O O O Si O O O O Si O O O O Hf O O Hf O O O O O O O Hf O O O O O O Hf O O O O Hf O O O Hf Hf O O Hf Hf O O O O O O O O Hf O Hf O Hf Hf O Hf O Hf O Hf O Hf Hf O Hf O O Hf O Hf Hf O O Hf O Hf O O Zr O O Rb O Rb O O O Rb Zr O O Zr Rb Zr", "tags": "111010100010011100000100100111111011000101011111000100100001010010110010122222112211112221212122112212111122211111121222122221212111212122211211111111111111111111", "positions_angstrom": [[4.542, 4.402, 10.131], [1.882, 6.847, 11.245], [10.398, 1.682, 10.526], [10.174, 3.996, 5.108], [6.322, 1.804, 11.713], [6.128, 1.006, 5.586], [5.794, 1.554, 10.155], [4.032, 7.667, 8.209], [0.287, 7.834, 7.424], [8.171, 8.088, 7.773], [7.955, 1.649, 11.749], [9.475, 1.37, 5.499], [5.433, 10.312, 6.48], [3.076, 4.384, 9.397], [9.716, 8.315, 9.705], [5.898, 8.341, 11.989], [9.619, 8.668, 8.174], [2.504, 10.096, 6.742], [2.319, 4.42, 5.486], [2.261, 8.677, 5.94], [0.765, 8.012, 5.879], [6.846, 7.037, 9.8], [1.303, 0.606, 6.369], [10.314, 9.224, 5.269], [8.362, 7.513, 11.868], [5.412, 8.695, 6.163], [7.575, 3.194, 5.41], [2.124, 4.398, 12.866], [4.28, 8.575, 11.939], [2.131, 3.004, 9.55], [6.827, 7.158, 11.397], [8.953, 0.916, 10.7], [10.196, 4.138, 9.715], [4.936, 7.294, 6.905], [5.072, 4.553, 11.667], [0.728, 3.095, 10.386], [6.409, 2.52, 7.712], [6.594, 1.3, 8.773], [6.242, 6.45, 7.352], [2.184, 5.492, 10.164], [8.523, 5.543, 8.332], [9.645, 8.407, 11.299], [10.264, 0.127, 6.153], [8.122, 0.948, 9.3], [1.255, 3.363, 11.893], [3.381, 7.235, 11.899], [6.075, 5.821, 11.95], [3.678, 2.762, 17.827], [9.132, 2.937, 5.816], [0.816, 5.0, 5.74], [6.099, 10.469, 7.963], [1.938, 7.856, 9.892], [6.217, 2.586, 6.087], [9.75, 4.507, 8.206], [1.482, 5.828, 12.558], [9.269, 3.171, 7.42], [0.504, 5.069, 7.338], [4.152, 6.164, 6.029], [0.719, 6.55, 5.176], [4.041, 9.259, 10.444], [3.755, 4.588, 6.259], [3.732, 4.381, 12.567], [2.544, 9.824, 8.334], [3.454, 4.271, 7.823], [0.542, 7.868, 11.865], [7.463, 6.754, 8.345], [6.054, 3.349, 12.028], [4.475, 1.356, 15.684], [3.888, 0.28, 6.339], [4.923, 3.544, 5.761], [3.157, 8.607, 9.216], [9.679, 10.195, 7.616], [1.207, 8.118, 19.411], [2.563, 2.916, 21.298], [10.338, 2.907, 21.493], [3.968, 8.157, 21.788], [2.596, 1.158, 23.249], [7.847, 1.159, 23.249], [10.25, 4.65, 18.042], [1.201, 9.549, 17.369], [10.331, 6.404, 21.497], [7.841, 4.658, 23.264], [1.638, 1.199, 15.628], [7.117, 0.548, 14.716], [6.799, 10.684, 17.416], [6.204, 6.333, 17.473], [9.214, 4.654, 21.788], [2.592, 4.656, 23.259], [0.157, 1.152, 23.308], [3.697, 4.696, 19.521], [2.555, 6.401, 21.301], [8.942, 6.266, 17.705], [7.805, 6.402, 21.303], [7.547, 6.417, 19.134], [7.814, 2.918, 21.303], [10.338, 9.902, 21.489], [6.352, 1.257, 19.568], [0.947, 6.314, 17.564], [1.305, 2.906, 22.88], [7.844, 8.155, 23.254], [1.154, 4.606, 19.484], [5.403, 8.162, 23.318], [5.036, 8.078, 17.707], [0.399, 0.914, 17.1], [1.15, 3.139, 17.322], [8.986, 4.619, 19.666], [3.968, 4.658, 21.788], [6.556, 2.91, 22.885], [5.084, 9.906, 21.496], [8.911, 1.261, 19.683], [8.872, 3.109, 17.545], [6.233, 2.905, 17.475], [9.174, 9.872, 17.835], [3.691, 6.541, 17.589], [4.005, 9.897, 17.71], [0.153, 8.155, 23.313], [4.928, 4.731, 17.792], [5.407, 1.158, 23.311], [9.219, 8.153, 21.785], [5.4, 4.658, 23.317], [7.735, 10.14, 19.248], [3.973, 1.16, 21.784], [2.592, 8.155, 23.256], [6.551, 6.407, 22.888], [5.089, 2.911, 21.495], [7.611, 2.942, 19.22], [5.081, 6.41, 21.502], [2.423, 9.791, 19.116], [2.562, 9.905, 21.3], [2.347, 6.408, 19.151], [10.212, 8.037, 17.915], [8.025, 3.576, 14.715], [1.304, 9.902, 22.88], [5.898, 8.829, 15.767], [7.814, 9.905, 21.301], [2.252, 2.862, 19.243], [0.15, 4.654, 23.314], [9.224, 1.154, 21.783], [6.554, 9.907, 22.882], [3.685, 1.1, 19.673], [1.257, 1.088, 18.994], [1.3, 6.402, 22.884], [3.767, 8.121, 19.58], [5.017, 1.182, 18.048], [3.87, 9.402, 13.258], [5.469, 0.886, 12.678], [8.05, 9.714, 16.038], [9.332, 10.017, 11.47], [6.452, 4.656, 19.333], [1.746, 7.635, 14.88], [9.368, 8.267, 15.884], [7.465, 6.188, 14.917], [9.255, 0.963, 15.891], [4.254, 4.338, 15.94], [1.889, 3.823, 14.329], [10.14, 2.05, 13.645], [7.622, 2.33, 15.967], [6.53, 8.341, 18.994], [8.972, 8.078, 19.621], [5.223, -0.068, 14.543], [2.949, 1.025, 11.481], [2.887, 2.86, 15.864]]}, "run_times": ["melt and quench of 2 cells with the learned potential PET-MAD, 64 runs (162 atoms): 2,123 to 4,220 s each on 4 vCPUs (AMD EPYC, Intel Xeon).", "r²SCAN relaxation, 127 runs (162 atoms): 100 to 1,238 s each on 16 vCPUs (AMD EPYC, Intel Xeon).", "HSE06 single point, 4 runs (162 atoms): 411 to 592 s each on 16 vCPUs (AMD EPYC)."]}